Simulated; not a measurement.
{"formula": "Cr3(PO4)2", "space_group": "P-1", "property": "magnetic ordering temperature, exchange couplings and magnons", "method": {"name": "r²SCAN+U (U = 1 eV on Cr) fit to collinear orders' energies, with a classical Monte Carlo", "program": "The DFT code and UppASD 6.0.2", "known_error": "On oxides and fluorides with a U it was mostly too low, and came within a quarter of the measured ordering temperature for 7 of 9 in our first test but only 1 of 11 in a second, where it gave 0.1 to 2 times the measured one, and it was far too high for a ferromagnetic iodide."}, "notes": ["The couplings are from the energies of collinear orders, with the relaxed crystal held. 27 runs were made, in cells of up to 26 atoms. The k-meshes have 32 to 64 points.", "The magnons are from linear spin-wave theory without anisotropy.", "The Curie–Weiss temperature is much rougher than an ordering temperature, and can have the wrong sign where couplings compete.", "A coupling's neighbours are the number of such pairs that an atom of its first site has, on average.", "With the same couplings, quantum spins S would have mean-field and Curie–Weiss temperatures (S + 1)/S times as large as these classical ones.", "With a U the couplings and magnons may still be too strong. Classical spins order too low, which can hide that in the temperature.", "An element's sites are numbered as they come in the structure.", "The remaining notes are on the crystal's structure and ground state.", "In our tests on oxides, the gap in r²SCAN with a U missed measured ones by 0.5 eV on average, and was about as often too wide as too narrow.", "r²SCAN+U can choose the wrong magnetic order, or give one to a crystal that really has none."], "values": {"neel_temperature_K": 46, "mean_field_temperature_K": 170, "curie_weiss_temperature_K": -165, "model_keeps_the_order": true, "magnon_bandwidth_meV": 25, "fastest_magnon_speed_km_per_s": 6.4, "slowest_magnon_speed_km_per_s": 1.5, "mean_spins_with_what_they_induce_μB": {"Cr1": 4.0, "Cr2": 4.0}, "chief_couplings": [{"pair": "Cr2–Cr2", "distance_Å": 3.09, "neighbours": 1, "spins": "opposed", "J_meV": -8.7}, {"pair": "Cr2–Cr2", "distance_Å": 4.38, "neighbours": 1, "spins": "opposed", "J_meV": 0.8}, {"pair": "Cr2–Cr2", "distance_Å": 4.43, "neighbours": 1, "spins": "opposed", "J_meV": -0.4}, {"pair": "Cr2–Cr2", "distance_Å": 4.65, "neighbours": 1, "spins": "parallel", "J_meV": -1.4}, {"pair": "Cr2–Cr2", "distance_Å": 4.93, "neighbours": 2, "spins": "parallel", "J_meV": 0.36}, {"pair": "Cr2–Cr2", "distance_Å": 5.3, "neighbours": 1, "spins": "parallel", "J_meV": 0.5}, {"pair": "Cr2–Cr2", "distance_Å": 5.35, "neighbours": 1, "spins": "parallel", "J_meV": 0.39}, {"pair": "Cr2–Cr2", "distance_Å": 5.5, "neighbours": 2, "spins": "parallel", "J_meV": -0.48}, {"pair": "Cr1–Cr2", "distance_Å": 3.17, "neighbours": 2, "spins": "opposed", "J_meV": -25.6}, {"pair": "Cr1–Cr2", "distance_Å": 3.98, "neighbours": 2, "spins": "opposed", "J_meV": -1.0}, {"pair": "Cr1–Cr2", "distance_Å": 4.02, "neighbours": 2, "spins": "opposed", "J_meV": -1.2}, {"pair": "Cr1–Cr2", "distance_Å": 4.44, "neighbours": 2, "spins": "parallel", "J_meV": -0.7}, {"pair": "Cr1–Cr1", "distance_Å": 5.5, "neighbours": 2, "spins": "parallel", "J_meV": 1.9}]}, "structure": {"cell": {"a": 4.929, "b": 5.5, "c": 6.355, "alpha": 74.17, "beta": 87.67, "gamma": 69.36}, "sites": [["Cr", "1a", 0, 0, 0], ["Cr", "2i", 0.273, 0.2164, 0.3205], ["P", "2i", 0.3615, 0.3393, 0.7826], ["O", "2i", 0.1626, 0.6214, 0.6638], ["O", "2i", 0.2336, 0.2309, 0.0019], ["O", "2i", 0.3332, 0.6674, 0.1704], ["O", "2i", 0.3714, 0.1385, 0.6459]], "relaxed_in": "r²SCAN+U (U = 1 eV on Cr)", "starting_structure": "a calculated one from the Open Quantum Materials Database"}, "ground_state": {"method": "r²SCAN+U", "program": "dft", "energy_above_hull_meV_per_atom": 40, "magnetic_order": "antiferromagnetic"}, "notes_on_the_results": {"notes": ["They are fitted to E = −Σ J e·e over pairs of unit vectors, so a positive J favours parallel spins. There are 16 couplings, out to 5.5 Å, which take in those of longer bonds. Of the couplings, 3 are too small to tell from none, and taken as none. The fit misses the energies by 0.17 meV per spin, where those energies span 43 meV per spin.", "All of one atom's couplings add up to: Cr1 +58.0, Cr2 +34.7 meV. In such a sum each counts as positive where it favours this order. In the model, parallel spins lie 43 meV per spin above this order, with the structure held.", "In the model this order is stable against every small turn, so no spiral, canting or other order lies lower."]}, "run_times": {"this_property": ["r²SCAN+U single point, 24 runs (26 atoms, spin-polarised): from 6 s to 18 s (both of those: 36 k-points) on 16 vCPUs, summing to 4.4 min.", "r²SCAN+U single point, 3 runs (13 atoms, 64 k-points, spin-polarised): 17 to 25 s each on 4 vCPUs (AMD EPYC), summing to 61 s.", "UppASD, classical Heisenberg Monte Carlo temperature scan with the model's ground state and spin waves (6 spins and 38 couplings per cell, supercells of some thousands of spins): 17 s on 16 vCPUs (AMD EPYC).", "Together these used 79 vCPU-minutes."]}}